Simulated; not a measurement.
{"formula": "Mg14ZnCoO16", "space_group": "Pmmm", "property": "relaxed structure and formation energy", "method": {"name": "r²SCAN+U (U = 2.3 eV on Co)", "program": "dft", "known_error": "On oxides and halides with a U in our tests, it missed measured formation enthalpies by 0.03 eV per atom and volumes by 1% on average. Its competing phases and elements may have used any of our builds. Put on one zero, their energies agreed within 0.13 meV per atom in nine of ten, but about one magnetic run in fifty ended in another state."}, "notes": ["A learned potential took the relaxation's first steps, and DFT finished it. No distortion of lower symmetry was looked for, except any that an order of spins or orbitals brings, so the crystal may be unstable against one.", "The hull is built from a list of measured and predicted phases of these elements, in the same method. Most of those were relaxed by a learned potential and then loosely by DFT, which in a few left the potential's cell as it was.", "The energies of the metals with a U, and of O₂, F₂ and Cl₂, each have a shift that is fitted to measured formation enthalpies.", "A label such as Mg1 counts that element's sites, in the structure's order.", "The formation energy is relative to hcp Mg, hcp Zn, Co's fitted energy and O₂'s fitted energy.", "The relaxed crystal is itself among the listed phases, one from the Materials Project.", "In our tests on oxides, the gap in r²SCAN with a U missed measured ones by 0.5 eV on average, and was about as often too wide as too narrow.", "r²SCAN+U can choose the wrong magnetic order, or give one to a crystal that really has none."], "caution": "Some of these results are doubtful; see the notes after them.", "structure": {"cell": {"a": 4.212, "b": 8.425, "c": 8.428}, "sites": [["Mg", "1a", 0, 0, 0], ["Mg", "1e", 0, 0.5, 0], ["Mg", "2o", 0.5, 0.25, 0], ["Mg", "2p", 0.5, 0.25, 0.5], ["Mg", "2s", 0.5, 0, 0.2502], ["Mg", "2t", 0.5, 0.5, 0.2503], ["Mg", "4u", 0, 0.2501, 0.2502], ["Zn", "1c", 0, 0, 0.5], ["Co", "1g", 0, 0.5, 0.5], ["O", "1b", 0.5, 0, 0], ["O", "1d", 0.5, 0, 0.5], ["O", "1f", 0.5, 0.5, 0], ["O", "1h", 0.5, 0.5, 0.5], ["O", "2m", 0, 0.25, 0], ["O", "2n", 0, 0.2499, 0.5], ["O", "2q", 0, 0, 0.2467], ["O", "2r", 0, 0.5, 0.2467], ["O", "4v", 0.5, 0.25, 0.2508]], "relaxed_in": "r²SCAN+U (U = 2.3 eV on Co)", "before_relaxation": {"source": "a calculated one from the Materials Project", "space_group": "Pmmm", "cell": {"a": 4.258, "b": 8.505, "c": 8.562}, "sites": [["Mg", "1a", 0, 0, 0], ["Mg", "1e", 0, 0.5, 0], ["Mg", "2o", 0.5, 0.2503, 0], ["Mg", "2p", 0.5, 0.2496, 0.5], ["Mg", "2s", 0.5, 0, 0.2498], ["Mg", "2t", 0.5, 0.5, 0.2501], ["Mg", "4u", 0, 0.2512, 0.25], ["Zn", "1c", 0, 0, 0.5], ["Co", "1g", 0, 0.5, 0.5], ["O", "1b", 0.5, 0, 0], ["O", "1d", 0.5, 0, 0.5], ["O", "1f", 0.5, 0.5, 0], ["O", "1h", 0.5, 0.5, 0.5], ["O", "2m", 0, 0.2495, 0], ["O", "2n", 0, 0.2537, 0.5], ["O", "2q", 0, 0, 0.2469], ["O", "2r", 0, 0.5, 0.2444], ["O", "4v", 0.5, 0.2497, 0.2514]]}}, "values": {"formation_energy_eV_per_atom": -2.845, "energy_above_hull_meV_per_atom": 6, "band_gap_eV": 3.29, "density_g_per_cm3": 4.0, "volume_Å3_per_atom": 9.35, "magnetic_order": "antiferromagnetic", "kind_of_order_is_decided_in_this_method": true, "net_moment_μB_per_formula_unit": 0.0, "dimensions_of_bonding": 3, "is_polar": false, "nearest_neighbours_Å": {"Mg–O": 2.08, "Co–O": 2.11, "Zn–O": 2.11}, "neighbours": {"Mg1, Mg2, Mg3, Mg4, Mg5, Mg6 and Mg7": "6 O at 2.08 to 2.11 Å [MgO₆ octahedron]", "Zn": "6 O (4 at 2.11 and 2 at 2.14 Å) [ZnO₆ octahedron]", "Co": "6 O (4 at 2.11 and 2 at 2.13 Å) [CoO₆ octahedron]", "O1, O3, O5 and O9": "6 Mg at 2.10 to 2.11 Å", "O2": "4 Mg at 2.11 Å and 2 Zn at 2.11 Å", "O4": "4 Mg (2 at 2.10 and 2 at 2.11 Å) and 2 Co at 2.11 Å", "O6": "4 Mg at 2.11 Å, 1 Zn at 2.11 Å and 1 Co at 2.11 Å", "O7": "5 Mg (1 at 2.08 and 4 at 2.11 Å) and 1 Zn at 2.14 Å", "O8": "5 Mg (1 at 2.08 and 4 at 2.11 Å) and 1 Co at 2.13 Å"}, "shortest_distances_of_other_pairs_Å": {"Mg–Mg": 2.98, "Mg–Co": 2.98, "Mg–Zn": 2.98}, "lowest_mixture_of_other_formulas": [{"formula": "MgO", "space_group": "Fm-3m", "share_of_atoms": 0.688, "formation_energy_eV_per_atom": -3.047, "structure_is_from": "the Materials Project"}, {"formula": "Mg3CoO4", "space_group": "Pm-3m", "share_of_atoms": 0.25, "formation_energy_eV_per_atom": -2.597, "structure_is_from": "the Materials Project"}, {"formula": "ZnO", "space_group": "P6_3mc", "share_of_atoms": 0.062, "formation_energy_eV_per_atom": -1.71, "structure_is_from": "the Materials Project"}], "energy_above_that_mixture_meV_per_atom": 6}, "notes_on_the_results": {"notes": ["Through its 6 O, each Mg shares edges with 8 to 12 Mg, 0 to 2 Zn and 0 to 2 Co, and corners with 4 to 6 Mg (Mg–O–Mg 178 to 180°), 0 to 2 Zn and 0 to 2 Co. Through its 6 O, Zn shares edges with 12 Mg, and corners with 2 Mg, 2 Zn (Zn–O–Zn 180°) and 2 Co. Through its 6 O, Co shares edges with 12 Mg, and corners with 2 Mg, 2 Zn and 2 Co (Co–O–Co 180°).", "Another structure of this formula, one from the Materials Project in space group P4/mmm, is level with the crystal, and has nearly the same volume.", "Occupations of the d shells' natural orbitals, out of 1 for each spin, with U = 2.3 eV on Co: Co, majority 1.00 × 4, 0.99 and minority 0.99 × 2, 0.14, 0.13, 0.05.", "The electrons with a U may settle in several states, and this is the lowest that a search found in this cell. The orbitals with a U have less symmetry than the starting structure, and the atoms were free to follow.", "Whether the band gap is direct is left open, since the calculated cell, of 64 atoms, is nearly 32 copies of a smaller one, whose bands it folds together."]}, "run_times": {"relaxation_and_ground_state": ["The learned potential PET-OMat, first guess at the structure, which DFT may not use (32 atoms): 14 s on 4 vCPUs (AMD EPYC).", "r²SCAN+U single point (32 atoms, 32 k-points, spin-polarised): 50 s on 4 vCPUs (AMD EPYC).", "r²SCAN+U search for the lowest filling of the orbitals (32 atoms, 8 k-points, spin-polarised, light settings): 6.2 min on 4 vCPUs (AMD EPYC).", "r²SCAN+U search for the lowest filling of the orbitals (64 atoms, 8 k-points, spin-polarised, light settings): 34 s on 16 vCPUs (AMD EPYC).", "r²SCAN+U single point (32 atoms, 32 k-points, spin-polarised): 45 s on 4 vCPUs (AMD EPYC).", "r²SCAN+U single point, 14 runs: from 8 s (32 atoms, 32 k-points, light settings) to 27 s (64 atoms, 24 k-points, spin-polarised, light settings) on 16 vCPUs (AMD EPYC), summing to 4.0 min.", "r²SCAN+U relaxation, 4 runs (spin-polarised): from 24 s (32 atoms, 32 k-points, 5 steps) to 1.9 min (64 atoms, 72 k-points, 4 steps) on 16 vCPUs (AMD EPYC), summing to 3.7 min.", "r²SCAN+U single point with band energies, 2 runs (64 atoms, 72 k-points, spin-polarised): 90 s (bands at 36 k-points) and 2.8 min (bands at 107 k-points) on 16 vCPUs (AMD EPYC).", "Together these used 3.9 vCPU-hours."]}}